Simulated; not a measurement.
{"formula": "MgZn4S5", "space_group": "P3m1", "property": "point defect", "of": {"defect": "interstitial Zn"}, "method": {"name": "r²SCAN supercell at one k-point, searched from several starting structures in PBEsol, corrected for its size, and set against HSE06's band edges", "program": "VASP 6.6.1, with our DFT code for the band edges and the permittivity, and pydefect 0.10.1 for the correction", "known_error": "This sort of defect wasn't checked systematically, but donors' levels deeper than 0.1 eV were 0.4 eV from measured ones on average, and anion vacancies' 0.6 eV; formation energies were 0.5 eV off for Schottky and Frenkel pairs, nearly all in halides, and a like calculation of neutral oxygen vacancies was 0.8 eV off."}, "notes": ["Charges from +2 to 0 were calculated, in a supercell of 180 atoms whose images lie 11.5 Å apart. There, at one mean-value k-point, away from Γ, VASP relaxed seven defect structures with PBEsol, and then, with r²SCAN, the best at each charge that the defect held. A relaxation stops, often at its first step in the second functional, once it is predicted to gain under 4 meV more in the first or 8 meV in the second, and that gain is counted. One that runs out of steps may have up to 50 meV left. The size correction (after Kumagai and Oba) uses a static permittivity of 8.0 to 8.2 by axis.", "The remaining notes are on the crystal's structure and ground state.", "The gap in r²SCAN is typically 20 to 30% too narrow, by our tests."], "caution": "Some of these results are doubtful; see the notes after them.", "values": {"host_band_gap_eV": 3.45, "stable_charges": [2, 1, 0], "further_charges_may_be_stable": true, "transition_levels": [{"charges": "+2/+1", "above_valence_band_eV": 2.01, "below_conduction_band_eV": 1.44}, {"charges": "+1/0", "above_valence_band_eV": 2.03, "below_conduction_band_eV": 1.42}], "formation_energy_with_fermi_level_at_valence_band_top_eV": {"+2": -1.21, "+1": 0.81, "0": 2.84}, "formation_energy_with_fermi_level_in_mid_gap_eV": 2.24, "growth_for_these_energies": {"favours_the_defect": "most", "chemical_potentials_from_elements_at_0_K_eV": {"Zn": 0.0}, "in_equilibrium_with": ["the phases into which the crystal would decompose, in its place", "elemental Zn"]}, "opposite_growth": {"chemical_potentials_from_elements_at_0_K_eV": {"Zn": -1.96}, "in_equilibrium_with": ["the phases into which the crystal would decompose, in its place", "elemental S", "solid ZnS from the Materials Project"], "adds_to_formation_energy_eV": 1.96}, "unpaired_electrons": {"+2": 0, "+1": 1, "0": 0}, "capture_of_a_carrier": {"charge_before": 1, "captures": "hole", "zero_phonon_line_eV": 2.01, "relaxation_energy_eV": 0.52, "mean_phonon_energy_meV": 38, "huang_rhys_factor": 13.5, "classical_barrier_to_nonradiative_capture_eV": 1.07, "emission_peak_if_radiative_eV": 1.49, "emission_width_at_300_K_eV": 0.42}}, "structure": {"cell": {"a": 3.844, "c": 31.549}, "sites": [["Mg", "1a", 0, 0, 0], ["Mg", "1a", 0, 0, 0.2048], ["Zn", "1a", 0, 0, 0.4055], ["Zn", "1a", 0, 0, 0.6023], ["Zn", "1a", 0, 0, 0.7991], ["Zn", "1b", "1/3", "2/3", 0.1022], ["Zn", "1b", "1/3", "2/3", 0.3071], ["Zn", "1b", "1/3", "2/3", 0.5039], ["Zn", "1b", "1/3", "2/3", 0.7007], ["Zn", "1b", "1/3", "2/3", 0.8974], ["S", "1a", 0, 0, 0.1269], ["S", "1a", 0, 0, 0.3313], ["S", "1a", 0, 0, 0.5281], ["S", "1a", 0, 0, 0.725], ["S", "1a", 0, 0, 0.9221], ["S", "1b", "1/3", "2/3", 0.0283], ["S", "1b", "1/3", "2/3", 0.2331], ["S", "1b", "1/3", "2/3", 0.4297], ["S", "1b", "1/3", "2/3", 0.6266], ["S", "1b", "1/3", "2/3", 0.8233]], "relaxed_in": "r²SCAN", "starting_structure": "a calculated one from the Alexandria database"}, "ground_state": {"method": "r²SCAN", "program": "our DFT code", "energy_above_hull_meV_per_atom": 18, "magnetic_order": "none"}, "notes_on_the_results": {"notes": ["Aligned by the mean electrostatic potential, HSE06's valence-band top lies 0.46 eV below r²SCAN's, and its conduction-band bottom 0.18 eV above r²SCAN's, whose gap is 2.81 eV with the supercell's settings. Unless it is said below, a deep level stays put while those edges move, so its depth changes by that edge's shift.", "At a charge of +2, it has 3 S at 2.36 Å and 3 Zn at 2.78 Å. At a charge of +1, with one unpaired electron and 47% of the atoms' spin on one Zn, it has 3 S at 2.46 Å and 3 Zn at 2.66 Å. At a charge of 0, it has 3 S at 2.54 Å, 3 Mg at 2.64 Å and 3 Zn at 2.91 Å.", "These energies put the crystal 18 meV per atom above its competing phases of other formulas, which is within the functional's error, so it is taken as level with them, which narrows the chemical potentials' range or fixes them.", "At a charge of +1 the defect can capture a hole from the valence-band top, which frees 2.01 eV. The atoms then move, by 2.4 amu^½ Å in mass-weighted distance, and give 0.52 eV to phonons, so the emission peaks at 1.49 eV. Of that relaxation, 0.04 eV is the correction for the cell's size, mostly for the ions' polarisation beyond it. The motion and its forces are only those within the cell. By the forces that set off that motion, the phonons' mean energy is 38 meV, and so the Huang–Rhys factor is 14. That makes the band 0.33 eV wide at half its height in the cold, and 0.42 eV at 300 K. The two states' parabolas cross 1.1 eV up, which is the classical barrier to capture without light. Any error in HSE06's gap passes into these energies. Stiff modes rule the phonons' mean energy, so the Huang–Rhys factor is a lower bound. In our tests in GaN, this method's emission peaks were 0.15 to 0.9 eV too low.", "No run was made at a negative charge, since the search stops where PBEsol shows no level of the defect's own for more electrons, so such a state isn't ruled out.", "With the Fermi level less than 0.60 eV above the valence-band top its energy is below zero, so it would form until it had pushed the Fermi level back.", "The charge +1 is stable by only 0.01 eV, which is within this method's error, so it may not be stable at all. Each charge's spin was chosen at a k-point that splits degenerate levels, and in PBEsol unless another came close there, so a higher one may be the true one. Only its likeliest places were calculated, so a lower one may have been missed. Only the nearest neighbours are listed, so longer bonds may be left out. HSE06 often makes so wide a gap too narrow, by a few tenths of an eV or, in the widest, by over 2 eV, so levels may lie further from one edge or both than is given, and one just inside the true gap may be missed. The edges' error also passes into the formation energies of charged states, and of those with a shallow or localised carrier."]}, "run_times": {"this_property": ["Our DFT code, r²SCAN single point (20 atoms, 36 k-points): 17 s on 4 vCPUs (AMD EPYC).", "Our DFT code, HSE06 single point (20 atoms, 36 k-points): 94 s on 16 vCPUs (AMD EPYC).", "Our DFT code, r²SCAN single point with band energies (20 atoms, 64 k-points, bands at 4 k-points): 37 s on 4 vCPUs (AMD EPYC).", "Our DFT code, r²SCAN DFPT Γ-point phonons, permittivity and Born charges with their ground state (20 atoms, 49 k-points, further k-points of its own for the field's response): 2.1 min on 16 vCPUs (AMD EPYC).", "pydefect, finite-size charge corrections, 9 runs: 3 to 4 s each on 4 vCPUs (AMD EPYC), summing to 32 s.", "Its runs, timed or not, include those on the perfect crystal, and any on an element, but not those behind its hull of competing phases."]}}